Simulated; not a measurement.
{"material": "amorphous Sb₁₆S₈₄", "nominal_atomic_percent": {"S": 84.0, "Sb": 16.0}, "how_its_cells_were_made": "A learned potential (a NEP) cooled 6 melts of about 100 atoms (starting temperature 1200 K) at 0.7 K/ps, under 0.3 GPa, and another, PET-MAD, annealed them. VASP, in r²SCAN+rVV10 without spin, then relaxed each glass's atoms and volume at 0 K. The melts were cooled under a load, which was chosen to bring six trial glasses near their measured densities. So fast a quench leaves more disorder than a real glass has, and the composition may really crystallise or unmix.", "cell": "Number 2 of 6. One cell's values scatter about the glass's.", "atoms_in_the_cell": {"S": 84, "Sb": 16}, "structure": {"method": "A learned potential's quench, last relaxed in r²SCAN+rVV10 by our DFT code.", "cubic_cell_side_angstrom": 14.0, "positions_angstrom": {"S": [[8.91, 4.12, 3.95], [9.67, 7.22, 10.51], [9.12, 10.76, 10.97], [7.1, 11.74, 13.17], [7.15, 9.83, 10.68], [1.94, 7.14, 12.08], [4.44, 9.76, 8.84], [11.29, 0.49, 13.53], [11.76, 10.72, 8.34], [7.94, 6.38, 11.17], [2.91, 6.18, 8.84], [0.45, 4.11, 9.79], [1.11, 0.22, 4.96], [6.51, 0.09, 2.99], [12.65, 12.26, 11.2], [0.12, 7.75, 6.06], [13.51, 9.91, 9.22], [0.67, 10.69, 13.38], [5.61, 9.8, 7.15], [3.97, 2.88, 7.21], [2.86, 10.12, 2.71], [13.92, 2.69, 0.87], [10.85, 6.39, 2.3], [9.53, 6.2, 0.72], [10.67, 3.13, 9.02], [12.93, 7.53, 13.61], [3.41, 1.85, 8.88], [9.02, 8.24, 8.75], [10.14, 11.35, 4.09], [1.7, 12.13, 12.52], [13.96, 13.86, 6.84], [12.66, 12.38, 1.84], [3.76, 4.85, 10.07], [1.44, 3.46, 4.21], [7.61, 1.11, 9.68], [4.57, 13.79, 13.55], [11.33, 9.56, 6.75], [13.54, 8.9, 2.86], [3.72, 9.38, 4.44], [1.76, 11.74, 3.21], [11.71, 13.95, 5.62], [0.71, 5.97, 9.11], [12.61, 10.67, 12.28], [6.25, 13.85, 6.59], [8.46, 2.69, 13.7], [3.55, 13.83, 8.27], [6.02, 3.12, 7.24], [1.56, 5.6, 1.48], [6.5, 12.06, 2.65], [6.88, 11.15, 4.48], [8.86, 11.89, 7.66], [4.99, 2.82, 12.46], [8.81, 4.99, 7.13], [0.24, 1.81, 4.08], [7.07, 3.09, 3.81], [11.42, 1.79, 6.18], [3.5, 3.9, 13.5], [4.16, 1.03, 11.95], [2.89, 11.44, 10.95], [10.43, 7.73, 7.37], [2.54, 9.29, 8.23], [9.93, 0.91, 2.79], [3.64, 1.52, 2.18], [5.63, 4.53, 3.66], [12.92, 8.92, 10.82], [12.68, 6.73, 5.03], [9.08, 11.11, 12.95], [4.62, 0.61, 3.73], [3.06, 13.99, 0.92], [7.88, 0.85, 13.06], [1.97, 11.06, 7.34], [8.8, 0.45, 11.23], [1.77, 6.58, 5.64], [6.42, 9.85, 12.56], [8.65, 5.69, 5.19], [7.75, 7.01, 1.39], [13.78, 1.52, 7.81], [7.59, 4.56, 10.27], [12.5, 5.02, 6.19], [3.04, 6.43, 2.66], [10.04, 1.63, 7.79], [0.29, 1.66, 11.55], [4.55, 7.02, 1.36], [11.54, 3.82, 12.11]], "Sb": [[10.67, 2.41, 0.94], [6.56, 5.35, 8.15], [6.16, 5.1, 1.31], [4.53, 11.46, 5.59], [6.82, 12.87, 8.72], [10.18, 12.58, 1.99], [1.59, 12.71, 9.25], [0.88, 4.38, 6.49], [0.01, 4.0, 12.42], [4.08, 6.04, 12.29], [1.26, 7.81, 0.39], [8.51, 13.01, 5.52], [13.32, 11.16, 3.85], [11.58, 1.7, 10.85], [13.82, 0.58, 13.83], [11.6, 8.58, 1.42]]}}, "density": {"method": "The volume that VASP's r²SCAN+rVV10 gave after the learned potential's quench.", "known_error": "It was about 4% under the measured density in 32 chalcogenide glasses and films.", "g_per_cm3": 2.81}, "thermal_conductivity": {"method": "Calculated by the harmonic theory of Allen and Feldman, in r²SCAN+rVV10 without spin, by our plane-wave PAW DFT code. That relaxed the cell's atoms again at its volume, to 0.003 eV/Å, and found its force constants by perturbation theory, at 300 eV and Γ. They were interpolated to 4×4×4 wavevectors, with the long-ranged forces of the Born charges. A mode's diffusivity sums its couplings to the others by the heat flux, and we gave that sum's delta function a Gaussian's standard deviation of 0.54 meV, which is four spacings of the lower half of the modes. The modes have Bose–Einstein statistics, and the structure is frozen at every temperature. Anharmonicity, the long free paths of sound waves, any electrons' heat and a film's interfaces are left out.", "known_error": "It usually reads low, and it failed its check on changes. For about 35 chalcogenide glasses and films at room temperature, it gave a median of about 0.75 of the measured value, and 0.6 to 1.15 for eight in ten. Most bulk selenides read about 0.7, as did Ge₂Sb₂Te₅, the best-measured film, while one laboratory's films and two Te-rich glasses mostly read high. It followed the changes among bulk Ge–Ga–Se glasses, but among like tellurides it did worse than assuming none. Other temperatures are unchecked, and many such glasses soften or crystallise below 600 K.", "at_300_k_w_per_m_k": 0.16, "along_x_y_and_z_at_300_k_w_per_m_k": [0.172, 0.141, 0.167], "by_temperature_w_per_m_k": {"100 K": 0.142, "150 K": 0.152, "200 K": 0.156, "250 K": 0.159, "300 K": 0.16, "400 K": 0.162, "500 K": 0.162, "600 K": 0.163}}, "run_times": ["r²SCAN+rVV10 relaxation, perturbation theory with a field and Allen–Feldman sums in our DFT code (100 atoms): 914 s on 16 vCPUs (AMD EPYC)."]}